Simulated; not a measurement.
{"material": "amorphous Sb₄₉Ge₁₃Se₃₈", "family": "selector and phase-change alloys", "design": {"base": "Sb", "second": "Ge", "second_percent": 13, "third": "Se", "third_percent": 38, "fourth": null, "fourth_percent": 0}, "nominal_atomic_percent": {"Ge": 13.0, "Sb": 49.0, "Se": 38.0}, "method": "One cell of this glass, which learned potentials quenched from the melt and DFT then relaxed. One cell's values scatter about the glass's. The melts were cooled under a load, which was chosen to bring six trial glasses near their measured densities. So fast a quench leaves more disorder than a real glass has, and the composition may really crystallise or unmix. The cells were relaxed in r²SCAN+rVV10 at one k-point, without spin, first by VASP and then more tightly by our DFT code, which moved this cell's atoms by up to 0.38 Å. The density, the neighbours, the spectrum and HSE06's levels are our DFT code's, of the cells as it left them. The moduli, the formation energy and any dielectric constant are VASP's, of the cells as VASP had left them. A cell counts as relaxed if no force is over 0.15 eV/Å. A learned potential proposes how the ions follow a strain or a field, and directions in which it slides are pinned. That can leave one cell's modulus a fifth too high. The moduli are Voigt's averages, an upper bound. Neighbours are counted within 0.4 Å of the sum of their covalent radii but not across four-membered rings, and their means are over the atoms. The mean bond length averages each kind of bond's median. The formation energy is from the elements' crystals and molecules, whose runs had their own cutoff and k-meshes, with no correction. The electrons' responses are plain r²SCAN's. The spectrum is our DFT code's, of independent electrons on a 2×2×2 mesh, with the empty bands raised by HSE06's shift. Tauc's line is fitted where α is 100,000 to 400,000 per cm. The index is at 1550 nm, from that spectrum alone. The index leaves out the defects' absorption, below the Tauc gap or under 0.25 eV in r²SCAN. A nearly gapless cell's index can be a fifth from the others'. In plain r²SCAN this cell's gap is 0.37 eV at Γ, but 0.05 eV on the spectrum's mesh, so a gap at Γ overstates its band gap.", "check_against_measurements": {"summary": "Against measurements on chalcogenide films and glasses, this method's mean error, and its root-mean-square error in a change, were: density 3% low and 4% (32 cases, and 1 with no value); Young's modulus 14% low and 20% (32 cases); index 7% high and 11% (18 cases); dielectric constant κ 4% high and 24% (8 cases, and 2 with no value); Tauc gap 22% low and 29% (27 cases). Over amorphous materials of all sorts, they were 1% high and 2% for 50 bond lengths, and 1% high and 13% for 53 coordination numbers. Between like materials the Tauc gap did no better than predicting no change. There were too few cases to judge dielectric constant κ. No formation energy or thermal conductivity was compared. The check didn't have our DFT code's relaxation, spectra and levels, so the errors with those are untested.", "properties": {"density": {"bar": "met", "least_change_taken_as_resolved": "10%"}, "Young's modulus": {"bar": "missed, with an error in a change of 20%, against a bar of 13% and 44% for predicting no change", "least_change_taken_as_resolved": "22%"}, "refractive index": {"bar": "missed, with an error in a change of 11%, against a bar of 3.5% and 22% for predicting no change", "least_change_taken_as_resolved": "13%"}, "mean bond length": {"bar": "missed, with an error in a change of 2.7% among films, against a bar of 2% and 22% for predicting no change", "least_change_taken_as_resolved": "4%"}, "mean coordination number": {"bar": "missed, with an error in a change of 13% (15% among films), against a bar of 10% and 69% for predicting no change", "least_change_taken_as_resolved": "17%"}}, "failed": {"Tauc gap, between like materials": "an error in a change of 29%, against a bar of 9% and 24% for predicting no change"}}, "atoms_in_the_cell": {"Ge": 13, "Sb": 48, "Se": 37}, "density_g_per_cm3": 5.47, "youngs_modulus_gpa": null, "mean_coordination": 2.837, "mean_bond_length_angstrom": 2.673, "formation_energy_ev_per_atom": -0.064, "refractive_index": 4.397, "tauc_gap_ev": 0.526, "bulk_modulus_gpa": null, "shear_modulus_gpa": null, "hse06_gap_between_levels_at_gamma_ev": 0.496, "failures": ["It gave no response to a field. As VASP had left it, its ε∞ was very uneven or far too large, as a level in the gap can make it, and is left out."], "structure_from_the_learned_potential": {"cubic_cell_side_angstrom": 14.263, "positions_angstrom": {"Ge": [[13.582, 9.921, 4.029], [2.52, 7.009, 11.661], [13.348, 10.298, 0.37], [10.438, 8.307, 13.357], [2.234, 8.297, 1.413], [12.509, 10.157, 6.931], [6.78, 0.53, 6.514], [4.533, 5.06, 1.028], [4.607, 5.426, 3.451], [8.077, 5.372, 2.516], [10.671, 8.221, 9.611], [13.097, 1.961, 8.027], [0.234, 3.338, 11.139]], "Sb": [[10.464, 14.205, 14.154], [11.825, 5.37, 11.935], [2.461, 11.455, 12.54], [12.633, 14.192, 10.277], [11.58, 3.584, 3.033], [10.954, 2.599, 12.698], [10.087, 2.156, 10.005], [5.055, 5.358, 7.26], [3.712, 7.87, 4.227], [3.052, 11.192, 3.852], [0.986, 13.018, 9.367], [8.891, 13.926, 10.602], [10.586, 0.972, 6.32], [6.556, 13.96, 12.215], [5.631, 2.415, 12.437], [9.557, 12.507, 6.656], [12.945, 7.94, 8.283], [2.641, 3.038, 9.832], [2.235, 4.95, 7.718], [1.152, 6.937, 5.184], [7.096, 9.543, 4.454], [7.289, 12.954, 8.415], [4.73, 2.393, 0.978], [4.982, 11.041, 1.518], [11.956, 6.565, 5.986], [6.515, 13.687, 4.036], [6.132, 5.743, 9.931], [8.863, 10.098, 10.252], [7.713, 14.07, 0.55], [1.783, 13.909, 1.132], [9.269, 6.086, 6.88], [8.687, 11.835, 3.537], [13.132, 3.699, 5.51], [7.884, 4.191, 12.978], [0.205, 1.126, 4.61], [11.414, 13.715, 2.678], [2.616, 9.485, 8.709], [7.862, 11.244, 0.83], [4.908, 1.05, 9.387], [4.99, 11.056, 11.175], [8.835, 9.031, 6.749], [6.089, 6.442, 13.631], [5.355, 11.544, 5.64], [0.955, 4.607, 3.536], [9.6, 1.525, 3.65], [7.155, 2.959, 9.439], [13.587, 1.31, 12.559], [11.161, 12.319, 12.052]], "Se": [[8.078, 3.387, 1.192], [11.006, 9.873, 0.819], [0.027, 5.127, 12.712], [13.588, 12.132, 13.194], [2.208, 13.887, 11.472], [11.336, 9.993, 4.818], [4.328, 8.508, 10.468], [2.188, 2.128, 0.536], [2.317, 5.859, 0.735], [13.162, 4.068, 9.287], [1.492, 6.772, 9.398], [7.096, 9.039, 8.654], [12.753, 13.727, 5.528], [8.275, 8.767, 12.44], [14.028, 11.487, 2.338], [6.717, 4.941, 4.415], [7.983, 2.589, 6.88], [10.171, 5.805, 3.526], [4.211, 13.146, 0.164], [13.488, 1.094, 2.163], [4.483, 1.09, 6.824], [0.445, 8.518, 13.924], [4.8, 7.892, 6.633], [0.914, 10.32, 10.541], [3.231, 3.63, 4.34], [9.521, 6.112, 9.518], [10.724, 6.122, 14.184], [7.553, 7.364, 1.358], [12.055, 8.467, 11.618], [2.729, 13.81, 3.595], [4.013, 4.987, 11.465], [1.27, 1.31, 8.109], [14.001, 7.792, 3.149], [11.458, 11.817, 8.321], [0.483, 10.66, 5.963], [4.252, 9.144, 14.243], [4.04, 11.8, 8.889]]}}, "structure_relaxed_by_dft": {"cubic_cell_side_angstrom": 14.339, "positions_angstrom": {"Ge": [[13.839, 9.997, 4.266], [2.248, 7.084, 11.603], [13.34, 10.325, 0.479], [10.499, 8.358, 13.401], [2.305, 8.356, 1.328], [12.954, 10.706, 7.522], [6.881, 0.576, 6.407], [4.513, 5.071, 1.008], [4.664, 5.396, 3.433], [8.178, 5.304, 2.452], [10.63, 8.431, 9.725], [13.347, 1.903, 8.034], [0.314, 3.42, 11.033]], "Sb": [[10.457, 0.18, 0.106], [11.987, 5.486, 11.712], [2.337, 11.403, 12.544], [12.595, 14.208, 10.567], [11.59, 3.433, 3.05], [11.146, 2.868, 12.63], [10.486, 1.917, 10.001], [5.19, 5.462, 7.283], [3.708, 7.816, 4.171], [3.098, 11.16, 3.784], [0.969, 12.961, 9.379], [8.843, 14.053, 10.81], [10.732, 0.79, 6.465], [6.524, 14.147, 12.439], [5.495, 2.46, 12.595], [9.519, 12.515, 6.797], [12.889, 8.038, 8.476], [2.774, 3.024, 10.045], [2.437, 4.813, 7.82], [1.184, 6.847, 5.131], [7.11, 9.494, 4.47], [7.221, 13.222, 8.528], [4.703, 2.379, 1.043], [5.076, 11.155, 1.341], [12.032, 6.819, 6.098], [6.504, 13.58, 3.968], [6.171, 5.877, 9.935], [8.783, 10.24, 10.44], [7.708, 14.156, 0.695], [1.745, 13.939, 1.216], [9.375, 6.231, 6.908], [8.664, 11.726, 3.432], [13.217, 3.667, 5.466], [7.826, 4.127, 13.021], [0.21, 1.014, 4.764], [11.424, 13.625, 2.731], [2.444, 9.432, 8.62], [7.883, 11.324, 0.676], [5.332, 1.148, 9.316], [4.748, 11.191, 10.948], [8.862, 9.17, 6.774], [6.114, 6.411, 13.686], [5.37, 11.488, 5.654], [0.977, 4.509, 3.468], [9.722, 1.389, 3.833], [7.438, 3.129, 9.339], [13.701, 1.506, 12.609], [11.002, 12.497, 12.442]], "Se": [[8.123, 3.302, 1.135], [11.067, 9.715, 0.981], [0.129, 5.234, 12.597], [13.509, 12.219, 13.439], [2.055, 13.858, 11.542], [11.727, 10.128, 5.354], [4.204, 8.665, 10.401], [2.16, 2.099, 0.613], [2.298, 5.907, 0.696], [13.284, 4.079, 9.155], [1.447, 6.766, 9.222], [7.078, 9.284, 8.661], [12.887, 13.657, 5.748], [8.291, 8.64, 12.538], [14.059, 11.496, 2.448], [6.795, 4.881, 4.348], [8.126, 2.714, 6.83], [10.266, 5.709, 3.498], [4.078, 13.128, 14.28], [13.568, 0.947, 2.31], [4.619, 1.236, 6.828], [0.433, 8.638, 14.006], [4.683, 7.966, 6.635], [0.75, 10.371, 10.522], [3.268, 3.597, 4.324], [9.483, 6.273, 9.539], [10.842, 6.097, 14.004], [7.643, 7.292, 1.302], [12.042, 8.846, 11.699], [2.915, 13.814, 3.57], [3.971, 5.245, 11.475], [1.393, 1.287, 8.302], [14.064, 7.874, 3.24], [11.015, 11.806, 8.77], [1.239, 10.656, 5.751], [4.291, 9.209, 14.171], [3.667, 11.954, 8.713]]}}, "structure_as_vasp_had_left_it": {"cubic_cell_side_angstrom": 14.331, "positions_angstrom": {"Ge": [[13.754, 10.022, 4.223], [2.311, 7.078, 11.648], [13.341, 10.304, 0.451], [10.529, 8.335, 13.354], [2.324, 8.315, 1.337], [12.9, 10.665, 7.392], [6.877, 0.559, 6.18], [4.509, 5.06, 1.001], [4.638, 5.414, 3.424], [8.144, 5.319, 2.428], [10.664, 8.401, 9.684], [13.39, 1.795, 8.132], [0.391, 3.377, 11.068]], "Sb": [[10.483, 0.138, 0.102], [12.014, 5.438, 11.673], [2.431, 11.359, 12.638], [12.62, 14.175, 10.549], [11.582, 3.522, 3.016], [11.173, 2.851, 12.677], [10.451, 1.864, 10.065], [5.199, 5.438, 7.271], [3.675, 7.846, 4.156], [3.013, 11.098, 3.83], [1.069, 12.882, 9.442], [8.806, 13.971, 10.844], [10.681, 1.062, 6.515], [6.489, 14.115, 12.473], [5.466, 2.437, 12.587], [9.527, 12.712, 6.784], [12.898, 7.993, 8.373], [2.833, 2.996, 9.996], [2.428, 4.836, 7.813], [1.149, 6.884, 5.142], [7.051, 9.511, 4.49], [7.247, 13.191, 8.474], [4.71, 2.367, 1.062], [5.102, 11.182, 1.495], [11.969, 6.701, 6.056], [6.229, 13.466, 3.717], [6.217, 5.896, 9.921], [8.817, 10.219, 10.409], [7.745, 14.095, 0.715], [1.674, 13.961, 1.241], [9.259, 6.249, 6.894], [8.564, 11.776, 3.425], [13.136, 3.735, 5.499], [7.804, 4.112, 12.995], [0.183, 1.024, 4.816], [11.369, 13.649, 2.803], [2.5, 9.391, 8.63], [7.874, 11.247, 0.665], [5.45, 1.148, 9.208], [4.829, 11.168, 11.005], [8.869, 9.2, 6.746], [6.086, 6.418, 13.649], [5.293, 11.505, 5.678], [0.932, 4.547, 3.478], [9.699, 1.491, 3.831], [7.53, 3.157, 9.32], [13.728, 1.461, 12.625], [11.021, 12.436, 12.431]], "Se": [[8.104, 3.297, 1.125], [11.058, 9.716, 0.938], [0.157, 5.217, 12.598], [13.541, 12.167, 13.363], [2.104, 13.822, 11.611], [11.63, 10.225, 5.234], [4.253, 8.645, 10.429], [2.151, 2.129, 0.667], [2.28, 5.863, 0.707], [13.375, 4.026, 9.173], [1.476, 6.786, 9.265], [7.087, 9.255, 8.657], [12.831, 13.718, 5.812], [8.319, 8.606, 12.482], [14.023, 11.517, 2.404], [6.769, 4.904, 4.342], [8.199, 2.751, 6.799], [10.227, 5.78, 3.46], [4.031, 13.099, 0.045], [13.512, 0.992, 2.37], [4.67, 1.322, 6.743], [0.445, 8.598, 14.012], [4.704, 7.947, 6.622], [0.823, 10.319, 10.537], [3.229, 3.632, 4.334], [9.489, 6.248, 9.519], [10.861, 6.078, 13.969], [7.617, 7.307, 1.276], [12.085, 8.814, 11.652], [2.756, 13.782, 3.658], [4.016, 5.222, 11.462], [1.46, 1.232, 8.318], [14.006, 7.88, 3.242], [11.048, 11.838, 8.692], [1.123, 10.668, 5.774], [4.268, 9.2, 14.218], [3.731, 11.964, 8.786]]}}, "notes_on_the_results": {"why_null": "Values of youngs_modulus_gpa, bulk_modulus_gpa and shear_modulus_gpa that aren't known to be sound are left out."}, "run_times": ["melt and quench on a learned NEP in LAMMPS, and an anneal on PET-MAD-S 1.6, 6 runs (98 to 102 atoms): 952 to 1,111 s each on 4 vCPUs (AMD EPYC).", "r²SCAN+rVV10 relaxation in our DFT code, 6 runs (98 to 102 atoms): 73 to 332 s each on 8 vCPUs (AMD EPYC, Intel Xeon).", "r²SCAN optical spectrum and HSE06 levels in our DFT code, 6 runs (98 to 102 atoms): 115 to 218 s each on 16 vCPUs (AMD EPYC, Intel Xeon)."]}